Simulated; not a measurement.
{"formula": "BaNi2P3", "space_group": "Cmcm", "property": "orbital make-up of the electronic states", "method": {"name": "r²SCAN, with Löwdin's projections of the states", "program": "our DFT code", "known_error": "In our tests on 61 crystals, our DFT code and VASP agreed within 0.05 eV on a centre and 1 point on a share nine times in ten, but another choice of orbitals often changes a share by 10 to 60% of itself, and typically moves a centre by 0.1 eV, or by 0.3 for an early metal's d and 0.7 for a metal's p."}, "notes": ["Our DFT code projects the states on free atoms' orbitals, made orthogonal by Löwdin's method, and our own script averages over energy, so counts and shares are approximate.", "A shell's centre is the mean energy of the middle 80% of its filled states, over all its element's atoms, and its marks are the means around their 10% and 90% points. Its count includes its share of the bonds, so a formally empty shell has one too.", "Energies are from the Fermi level, and states are counted down to −12 eV, or −17 for Ba 5p and P 3p. A shell may have gaps between its marks, so its centre is a mean and needn't be a level. Weight in a distant band can pull a mark far out, and the centre too.", "Densities of states are of both spins, and are converged to about 5%, except beside narrow peaks and in dips. Those at the Fermi level are averaged over about 0.1 eV, so beside a steep edge they take in its tail.", "The rest of the states lies in shells that aren't named, such as most elements' outer s, or in no orbital, as between the atoms. Most metals' empty p shells aren't projected on, so their neighbours' counts and shares take in part of that weight.", "The empty d shell of Ba is projected on for the shares, and not for the counts.", "The d shell of Ba is wide enough to take in part of the neighbours' states, so its weight at the Fermi level can be too high.", "These states are calculated without spin–orbit coupling, which would split Ba 5p."], "caution": "The crystal's structure or ground state is in some doubt; see the notes after the results.", "structure": {"cell": {"a": 7.266, "b": 11.329, "c": 5.652}, "sites": [["Ba", "4c", 0, 0.2159, 0.25], ["Ni", "8e", 0.3231, 0, 0], ["P", "4c", 0, 0.5949, 0.25], ["P", "8g", 0.1452, 0.9033, 0.25]], "relaxed_in": "r²SCAN", "starting_structure": "a calculated one from the Alexandria database"}, "values": {"filled_shells": {"Ba 5p": {"electrons_per_atom": 6.0, "centre_eV": -13.37, "lower_mark_eV": -13.9, "upper_mark_eV": -12.2}, "Ni 3d": {"electrons_per_atom": 8.8, "centre_eV": -2.55, "lower_mark_eV": -4.5, "upper_mark_eV": -0.9}, "P 3p": {"electrons_per_atom": 3.9, "centre_eV": -3.75, "lower_mark_eV": -7.1, "upper_mark_eV": -0.9}}, "states_at_the_fermi_level_per_eV_per_atom": 0.3, "mean_states_per_eV_per_atom_in_ranges_from_the_fermi_level": {"−1.5 to 0 eV": 0.69, "−0.3 to 0 eV": 0.4, "0 to 0.3 eV": 0.28, "0 to 1.5 eV": 0.39}, "shares_at_the_fermi_level_percent": {"P 3p": 42, "Ni 3d": 40, "Ba 5d": 9, "the rest": 9}, "states_at_the_fermi_level_per_eV_per_atom_of_its_element": {"Ba 5d": 0.16, "Ni 3d": 0.36, "P 3p": 0.25}}, "ground_state": {"method": "r²SCAN", "program": "our DFT code", "energy_above_hull_meV_per_atom": 0, "magnetic_order": "none"}, "notes_on_the_results": {"notes": ["Within 1.5 eV of the Fermi level the density of states, per eV and atom and averaged over about 0.1 eV, is highest (0.89) at the lower end of that range. Within 1.5 eV of the Fermi level it is lowest (0.27) at +0.10 eV.", "The remaining notes are on the crystal's structure and ground state.", "Learned potentials relaxed some other structures of this formula and put them higher, and DFT didn't calculate them, so one may still be lower."]}, "run_times": {"this_property": ["Our DFT code, r²SCAN single point with density of states, 2 runs (12 atoms, 252 k-points, 1,452-point k-mesh for the density of states): 29 to 33 s each on 16 vCPUs (AMD EPYC).", "Of these, the runs added for the analysis of the shells (methods run: r²SCAN) used 8.8 vCPU-minutes.", "Of these, the runs added for the analysis of the Fermi level (methods run: r²SCAN) used 7.7 vCPU-minutes.", "A calculation may also rest on runs that weren't added for it."]}}